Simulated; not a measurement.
{"formula": "CuMgMn3O8", "space_group": "C2/m", "property": "relaxed structure and formation energy", "method": {"name": "r²SCAN+U (U = 1.7 eV on Mn)", "program": "dft", "known_error": "On oxides and halides with a U in our tests, it missed measured formation enthalpies by 0.03 eV per atom and volumes by 1% on average. Its competing phases and elements may have used any of our builds. Put on one zero, their energies agreed within 0.13 meV per atom in nine of ten, but about one magnetic run in fifty ended in another state."}, "notes": ["A learned potential took the relaxation's first steps, and DFT finished it. No distortion of lower symmetry was looked for, except any that an order of spins or orbitals brings, so the crystal may be unstable against one.", "The hull is built from a list of measured and predicted phases of these elements, in the same method. Most of those were relaxed by a learned potential and then loosely by DFT, which in a few left the potential's cell as it was.", "The energies of the metals with a U, and of O₂, F₂ and Cl₂, each have a shift that is fitted to measured formation enthalpies.", "A label such as Mn1 counts that element's sites, in the structure's order.", "The formation energy is relative to fcc Cu, hcp Mg, Mn's fitted energy and O₂'s fitted energy.", "r²SCAN binds monovalent Cu in oxides too weakly against divalent Cu and the metal, by about 0.1 eV for each Cu atom in our test against measurement. So it makes Cu₂O unstable against CuO and Cu, though the real one is stable.", "r²SCAN+U can choose the wrong magnetic order, or give one to a crystal that really has none."], "caution": "Some of these results are doubtful; see the notes after them.", "structure": {"cell": {"a": 10.087, "b": 5.768, "c": 5.611, "beta": 118.91}, "sites": [["Cu", "2a", 0, 0, 0], ["Mg", "2d", 0, 0.5, 0.5], ["Mn", "2c", 0, 0, 0.5], ["Mn", "4f", 0.25, 0.25, 0.5], ["O", "4i", 0.2181, 0, 0.6971], ["O", "4i", 0.2739, 0, 0.309], ["O", "8j", 0.0329, 0.2276, 0.2892]], "relaxed_in": "r²SCAN+U (U = 1.7 eV on Mn)", "before_relaxation": {"source": "a calculated one from the Materials Project", "space_group": "R-3m", "cell": {"a": 5.907, "c": 14.744}, "sites": [["Cu", "3a", 0, 0, 0], ["Mg", "3b", 0, 0, 0.5], ["Mn", "9d", 0.5, 0, 0.5], ["O", "6c", 0, 0, 0.2333], ["O", "18h", 0.1545, 0.8455, 0.0979]]}}, "values": {"formation_energy_eV_per_atom": -1.844, "energy_above_hull_meV_per_atom": 56, "band_gap_eV": 1.09, "gap_is_direct": false, "least_direct_gap_eV": 1.26, "density_g_per_cm3": 4.42, "volume_Å3_per_atom": 10.99, "magnetic_order": "ferrimagnetic", "kind_of_order_is_decided_in_this_method": true, "net_moment_μB_per_formula_unit": 8.0, "dimensions_of_bonding": 3, "is_polar": false, "nearest_neighbours_Å": {"Mn–O": 1.88, "Cu–O": 1.99, "Mg–O": 2.0}, "neighbours": {"Cu": "6 O (4 at 1.99 and 2 at 2.45 Å)", "Mg": "6 O (2 at 2.00 and 4 at 2.09 Å) [MgO₆ octahedron, angles 81 to 99°]", "Mn1 and Mn2": "6 O at 1.88 to 1.94 Å [MnO₆ octahedron, angles 81 to 99°]", "O1": "3 Mn (1 at 1.93 and 2 at 1.94 Å)", "O2": "2 Mn at 1.88 Å, 1 Mg at 2.00 Å and 1 Cu at 2.45 Å", "O3": "2 Mn at 1.90 and 1.93 Å, 1 Cu at 1.99 Å and 1 Mg at 2.09 Å"}, "shortest_distances_of_other_pairs_Å": {"Cu–Mn": 2.81, "Mg–Mn": 2.88, "Mn–Mn": 2.88}, "lowest_mixture_of_other_formulas": [{"formula": "Mg2Mn3O8", "space_group": "R-3m", "share_of_atoms": 0.5, "formation_energy_eV_per_atom": -2.27, "structure_is_by_analogy": true}, {"formula": "MnO2", "space_group": "P4_2/mnm", "share_of_atoms": 0.346, "formation_energy_eV_per_atom": -1.836, "structure_is_from": "the Materials Project"}, {"formula": "CuO", "space_group": "C2/c", "share_of_atoms": 0.154, "formation_energy_eV_per_atom": -0.845, "structure_is_from": "the Materials Project"}], "energy_above_that_mixture_meV_per_atom": 56}, "notes_on_the_results": {"notes": ["The crystal's relaxation began in space group R-3m with 13 atoms in the primitive cell, and didn't keep that symmetry.", "Through its 6 O, Cu shares edges with 6 Mn, and corners with 6 Mg. Through its 6 O, Mg shares edges with 6 Mn, and corners with 6 Cu. Through its 6 O, each Mn shares edges with 2 Cu, 2 Mg and 4 Mn.", "Another structure of this formula, one from the Materials Project in space group Cm, lies 12 meV per atom above the crystal.", "Occupations of the d shells' natural orbitals, out of 1 for each spin, with U = 1.7 eV on Mn: Mn1, majority 1.00, 0.99 × 2, 0.52, 0.51 and minority 0.33, 0.32, 0.12, 0.11 × 2; Mn2, majority 0.99 × 3, 0.52, 0.51 and minority 0.33, 0.31, 0.13, 0.11, 0.10.", "The band gap is indirect, from Γ to the zone-boundary point k = (0.5, 0.5, −0.5). Both edges of the gap belong to the majority spin. The least direct gap within one spin lies at the zone-boundary point k = (1, 0, −0.5). Here k is in the reciprocal axes of the conventional cell.", "The crystal has moments on Cu, which has no U, and in our tests on such compounds the gap in r²SCAN+U was typically a third of HSE06's."]}, "run_times": {"relaxation_and_ground_state": ["The learned potential PET-OMat, first guess at the structure, which DFT may not use (13 atoms): 9 s on 4 vCPUs (AMD EPYC).", "r²SCAN+U single point, 33 runs: from 8 s (13 atoms, 5×5×5 k-mesh, light settings) to 32 s (13 atoms, 4×4×4 k-mesh, spin-polarised) on 4 vCPUs (AMD EPYC), summing to 8.5 min.", "r²SCAN+U single point, 19 runs (spin-polarised): from 9 s (26 atoms, 24 k-points, light settings) to 63 s (26 atoms, 200 k-points) on 16 vCPUs (AMD EPYC), summing to 6.2 min.", "r²SCAN+U search for the lowest filling of the orbitals (13 atoms, 16 k-points, spin-polarised, light settings): 15 s on 4 vCPUs (AMD EPYC).", "r²SCAN+U relaxation, 11 runs (spin-polarised): from 13 s (13 atoms, 4×4×4 k-mesh, 5 steps) to 73 s (26 atoms, 200 k-points, 2 steps) on 16 vCPUs (AMD EPYC), summing to 7.4 min.", "r²SCAN+U single point, 2 runs (26 atoms, 64 k-points, spin-polarised, light settings): 30 s to 2.0 min each on 4 vCPUs (AMD EPYC).", "r²SCAN+U single point with band energies, 2 runs (13 atoms, 280 k-points, spin-polarised): 12 s (bands at 18 k-points) and 19 s (bands at 114 k-points) on 16 vCPUs (AMD EPYC).", "Together these used 4.5 vCPU-hours."]}}